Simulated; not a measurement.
{"formula": "K4ZrS4", "space_group": "P-1", "property": "relaxed structure and formation energy", "method": {"name": "r²SCAN+rVV10", "program": "dft"}, "notes": ["The hull is built from a list of measured and predicted phases of these elements, in the same method. Most of those were relaxed by a learned potential and then loosely by DFT, which in a few left the potential's cell as it was.", "In our tests the cohesive energies of 22 transition metals missed by 0.4 eV per atom on average, and a compound carries its elements' errors in proportion.", "A label such as K1 counts that element's sites, in the structure's order.", "The formation energy is relative to bcc K, ω-Zr (lower in r²SCAN+rVV10 than its usual form) and orthorhombic S₈.", "Our list of phases has no other structure of this formula, so none was compared.", "The gap in r²SCAN+rVV10 is typically 20 to 30% too narrow, by our tests."], "values": {"formation_energy_eV_per_atom": -1.608, "energy_above_hull_meV_per_atom": 0, "cohesive_energy_eV_per_atom": 4.05, "band_gap_eV": 3.51, "gap_is_direct": false, "least_direct_gap_eV": 3.57, "density_g_per_cm3": 2.18, "volume_Å3_per_atom": 31.76, "magnetic_order": "none", "dimensions_of_bonding": 3, "is_polar": false, "nearest_neighbours_Å": {"Zr–S": 2.39, "K–S": 3.06}, "neighbours": {"K1 and K2": "5 S at 3.06 to 3.50 Å", "K3": "6 S at 3.11 to 3.77 Å", "K4": "6 S (5 at 3.11 to 3.39 and 1 at 3.92 Å), 1 K at 3.62 Å and 1 Zr at 3.93 Å", "Zr": "4 S at 2.39 to 2.43 Å [ZrS₄ tetrahedron, angles 103 to 113°]", "S1": "1 Zr at 2.43 Å and 6 K at 3.24 to 3.77 Å", "S2": "1 Zr at 2.41 Å and 6 K (5 at 3.15 to 3.25 and 1 at 3.92 Å)", "S3": "1 Zr at 2.39 Å and 5 K (4 at 3.06 to 3.25 and 1 at 3.75 Å)", "S4": "1 Zr at 2.40 Å and 5 K at 3.06 to 3.25 Å"}, "shortest_distances_of_other_pairs_Å": {"K–Zr": 3.88}, "lowest_mixture_of_other_formulas": [{"formula": "K2ZrS3", "space_group": "C2/m", "share_of_atoms": 0.667, "formation_energy_eV_per_atom": -1.74, "structure_is_by_analogy": true}, {"formula": "K2S", "space_group": "Fm-3m", "share_of_atoms": 0.333, "formation_energy_eV_per_atom": -1.27, "structure_is_from": "the Materials Project"}], "energy_above_that_mixture_meV_per_atom": -24}, "structure": {"cell": {"a": 7.565, "b": 7.922, "c": 10.629, "alpha": 74.18, "beta": 82.53, "gamma": 68.98}, "sites": [["K", "2i", 0.2114, 0.5072, 0.0612], ["K", "2i", 0.2154, 0.2214, 0.4429], ["K", "2i", 0.2812, 0.0389, 0.8604], ["K", "2i", 0.2725, 0.5481, 0.6534], ["Zr", "2i", 0.2377, 0.8471, 0.2548], ["S", "2i", 0.0423, 0.17, 0.1707], ["S", "2i", 0.0422, 0.6527, 0.3189], ["S", "2i", 0.4225, 0.8156, 0.4314], ["S", "2i", 0.4714, 0.7214, 0.0977]], "relaxed_in": "r²SCAN+rVV10", "before_relaxation": {"source": "a guess, made by putting other elements into another crystal's structure, and relaxing or resizing it with learned potentials", "space_group": "P-1", "cell": {"a": 7.613, "b": 7.74, "c": 11.471, "alpha": 72.17, "beta": 79.86, "gamma": 67.92}, "sites": [["K", "2i", 0.2182, 0.4902, 0.0698], ["K", "2i", 0.2378, 0.2252, 0.4716], ["K", "2i", 0.2661, 0.0486, 0.8851], ["K", "2i", 0.2734, 0.5678, 0.6673], ["Zr", "2i", 0.225, 0.8437, 0.2498], ["S", "2i", 0.0252, 0.1657, 0.1489], ["S", "2i", 0.0313, 0.64, 0.309], ["S", "2i", 0.3914, 0.8267, 0.4153], ["S", "2i", 0.4709, 0.7107, 0.1064]]}}, "notes_on_the_results": {"notes": ["DFT reaches this structure both by itself and after a learned potential has taken the relaxation's first steps. No distortion of lower symmetry was looked for, except any that an order of spins or orbitals brings, so the crystal may be unstable against one.", "No moments survive from a start with parallel spins.", "The band gap is indirect, from a point near k = (−0.44, 0.14, 0.24) to Γ. The least direct gap lies at Γ. Here k is in the reciprocal axes of the conventional cell."], "on_the_method": {"known_error": "On compounds with a large volume per atom in our tests, it missed measured formation enthalpies by 0.06 eV per atom and volumes by 1.7% on average. Its competing phases and elements may have used any of our builds. Put on one zero, their energies agreed within 0.13 meV per atom in nine of ten, but about one magnetic run in fifty ended in another state."}}, "run_times": {"relaxation_and_ground_state": ["The learned potential PET-MAD, first guess at the structure, which DFT may not use (18 atoms): 18 s on 4 vCPUs (AMD EPYC).", "r²SCAN+rVV10 single point, 3 runs (18 atoms): from 13 s to 22 s (both of those: 18 k-points, spin-polarised) on 16 vCPUs (Intel Xeon), summing to 55 s.", "r²SCAN+rVV10 relaxation, 3 runs (18 atoms): from 7 s (12 k-points, 2 steps) to 23 s (12 k-points, 6 steps) on 16 vCPUs (Intel Xeon), summing to 44 s.", "r²SCAN+rVV10 single point with band energies, 3 runs (18 atoms, 18 k-points): from 13 s (bands at 15 k-points) to 28 s (bands at 107 k-points) on 16 vCPUs (Intel Xeon), summing to 59 s.", "Together these used 43 vCPU-minutes."]}}